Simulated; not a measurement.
{"formula": "RbPbPS4", "space_group": "P2_12_12_1", "property": "Seebeck coefficient against doping and temperature", "of": {"carriers": "electrons"}, "method": {"name": "Boltzmann equation at a constant relaxation time, on r²SCAN's bands with spin–orbit coupling and without rVV10", "program": "The DFT code and BoltzTraP2 26.3.1", "known_error": "In our only tests with gaps over 1 eV in r²SCAN, on three oxides and TiCoSb, whose gaps reach 2.2 eV, it fell short of all 14 measured coefficients, typically by a third. Our checks add no k-points between the lines that a note describes, so a value can occasionally be off by several times what they show, above all where many bands cross near an edge, as in a supercell."}, "notes": ["Each mass is that of one parabolic band with as many electrons and the same conductivity or Seebeck coefficient.", "While one sign of carrier conducts, the coefficient depends on how the relaxation time changes with energy, and not on its length. The second set of values has scattering in proportion to the density of states, which in doped crystals missed measurements by more, nearly always falling short, and sometimes had the wrong sign.", "The highest power factor is sought among the dopings of 10¹⁷ to 10²¹ per cm³ that give the coefficient the carriers' own sign, and leave the Fermi level within 0.5 eV of the gap.", "Doping only moves the Fermi level in the static crystal's bands, which is crude at 10²¹ per cm³. Phonon drag and polarons are left out, and whether the crystal can be so doped or so heated isn't calculated.", "The remaining notes are on the crystal's structure and ground state.", "The gap in r²SCAN+rVV10 is typically 20 to 30% too narrow, by our tests.", "With spin–orbit coupling a gap in r²SCAN+rVV10 is usually too narrow, so it needn't be nearer the real one than the gap without."], "caution": "Some of these results are doubtful; see the notes after them.", "structure": {"cell": {"a": 6.435, "b": 6.712, "c": 17.191}, "sites": [["Rb", "4a", 0.0114, 0.0045, 0.0423], ["Pb", "4a", 0.2117, 0.5262, 0.7302], ["P", "4a", 0.2191, 0.0114, 0.3476], ["S", "4a", 0.0438, 0.5062, 0.0866], ["S", "4a", 0.098, 0.7502, 0.8745], ["S", "4a", 0.1114, 0.2411, 0.8675], ["S", "4a", 0.1511, 0.0336, 0.2304]], "relaxed_in": "r²SCAN+rVV10", "starting_structure": "a measured one from the Crystallography Open Database"}, "values": {"net_doping_per_cm3": [1e+18, 1e+19, 1e+20, 1e+21], "seebeck_coefficient_microvolt_per_K": {"300 K": [-561, -363, -168, -49], "600 K": [-636, -438, -243, -87], "900 K": [-687, -488, -292, -117]}, "seebeck_coefficient_with_scattering_by_density_of_states_microvolt_per_K": {"300 K": [-539, -341, -147, 0], "600 K": [-597, -399, -201, -29], "900 K": [-638, -439, -242, -63]}, "seebeck_coefficient_by_axis_microvolt_per_K": {"a": {"300 K": [-564, -366, -171, -51], "600 K": [-640, -442, -247, -91], "900 K": [-691, -493, -297, -121]}, "b": {"300 K": [-553, -355, -159, -41], "600 K": [-621, -422, -226, -69], "900 K": [-668, -470, -274, -100]}, "c": {"300 K": [-517, -320, -146, null], "600 K": [-674, -477, null, null], "900 K": [null, null, null, null]}}, "conductivity_over_relaxation_time_1e18_per_ohm_m_s": {"300 K": [0.026, 0.26, 2.5, 17], "600 K": [0.022, 0.22, 2.1, 16], "900 K": [0.018, 0.18, 1.8, 14]}, "conductivity_over_relaxation_time_by_axis_1e18_per_ohm_m_s": {"a": {"300 K": [0.058, 0.58, 5.7, 42], "600 K": [0.051, 0.51, 5.0, 39], "900 K": [0.044, 0.44, 4.3, 35]}, "b": {"300 K": [0.019, 0.19, 1.8, 9.7], "600 K": [0.015, 0.15, 1.4, 8.8], "900 K": [0.011, 0.11, 1.1, 7.6]}, "c": {"300 K": [0.00026, 0.0025, 0.02, null], "600 K": [0.00021, 0.0021, null, null], "900 K": [null, null, null, null]}}, "fermi_level_above_the_conduction_band_bottom_eV": {"300 K": [-0.11, -0.05, 0.02, 0.19], "600 K": [-0.27, -0.15, -0.02, 0.17], "900 K": [-0.46, -0.28, -0.09, 0.14]}, "conductivity_mass_in_electron_masses": {"300 K": [1.1, 1.1, 1.1, 1.6], "600 K": [1.3, 1.3, 1.3, 1.8], "900 K": [1.5, 1.5, 1.6, 2.0]}, "seebeck_mass_in_electron_masses": {"300 K": [1.7, 1.7, 1.6, 1.7], "600 K": [1.5, 1.5, 1.5, 1.5], "900 K": [1.5, 1.5, 1.5, 1.5]}, "highest_power_factor_over_relaxation_time_1e10_W_per_m_K2_s": {"300 K": 7.0, "600 K": 15, "900 K": 22}, "doping_at_that_power_factor_per_cm3": {"300 K": 1e+20, "600 K": 3e+20, "900 K": 5e+20}, "seebeck_coefficient_at_that_power_factor_microvolt_per_K": {"300 K": -168, "600 K": -162, "900 K": -168}, "gap_of_these_bands_eV": 2.41}, "ground_state": {"method": "r²SCAN+rVV10", "program": "dft", "energy_above_hull_meV_per_atom": 0, "magnetic_order": "none"}, "notes_on_the_results": {"notes": ["The bands have a gap of 2.41 eV, against a gap of 2.72 eV without spin–orbit coupling.", "The sums count the calculated bands' states within 1.2 eV of the band edges, with BoltzTraP2's limit on the Fermi function's argument (fd._FD_XMAX) set to 60. For the second set, our script finds the mean squared velocity at each energy in bins of 0.005 meV, on up to eight randomly shifted k-meshes.", "BoltzTraP2 interpolated the bands from 333 k-points that symmetry leaves distinct, and misses further points near the edges by about 2 meV. The crystal's lattice planes lie up to 17.2 Å apart, so each k-point near a band edge was put on a line of 16 across the zone, at right angles to those planes. As a check, the sums were repeated with lines of half as many, and with a Fourier series that is smoother from one line to the next, each time with other random shifts. That changes the given tables of Seebeck coefficients and conductivities by 5% or less, with a coefficient's size taken as at least 86 μV/K and at most 500. Any that it changes by over 5%, or doesn't give, is null, as is an axis's coefficient wherever its conductivity is. So is any mass or power factor that rests on one, or itself changes by over 10%, or whose best doping isn't settled.", "The values without an axis are for grains of all orientations side by side. It can conduct under 5% as well along c as it does at best, so the coefficient there is of little use."]}, "run_times": {"this_property": ["r²SCAN single point (28 atoms, 18 k-points): 22 s on 4 vCPUs (AMD EPYC).", "r²SCAN single point (28 atoms, 60 k-points): 22 s on 16 vCPUs (AMD EPYC).", "r²SCAN single point with band energies, 3 runs (28 atoms, 18 k-points): from 20 s (bands at 10 k-points) to 28 s (bands at 37 k-points) on 16 vCPUs (AMD EPYC), summing to 73 s.", "r²SCAN+SOC single point with band energies, 3 runs (28 atoms, 18 k-points): from 84 s (bands at 18 k-points) to 4.3 min (bands at 70 k-points) on 16 vCPUs (Intel Xeon), summing to 7.8 min.", "r²SCAN+SOC single point with band energies, 2 runs (28 atoms, 18 k-points, bands at 114 k-points): 3.5 to 4.9 min each on 16 vCPUs (Intel Xeon).", "BoltzTraP2, band interpolation and Boltzmann transport, 3 runs (28 atoms, 48 bands): from 22 s (180 irreducible k-points) to 39 s (333 irreducible k-points) on 4 vCPUs (AMD EPYC), summing to 96 s.", "Together these used 4.9 vCPU-hours."]}}